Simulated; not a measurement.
{"formula": "K3InF4", "space_group": "Pmn2_1", "property": "relaxed structure and formation energy", "method": {"name": "r²SCAN", "program": "dft", "known_error": "On oxides and halides in our tests, it missed measured formation enthalpies by 0.07 eV per atom and volumes by 1% on average. Its competing phases and elements may have used any of our builds. Put on one zero, their energies agreed within 0.13 meV per atom in nine of ten, but about one magnetic run in fifty ended in another state."}, "notes": ["A learned potential took the relaxation's first steps, and DFT finished it. No distortion of lower symmetry was looked for, except any that an order of spins or orbitals brings, so the crystal may be unstable against one.", "The hull is built from a list of measured and predicted phases of these elements, in the same method. Most of those were relaxed by a learned potential and then loosely by DFT, which in a few left the potential's cell as it was.", "A label such as K1 counts that element's sites, in the structure's order.", "The formation energy is relative to bcc K, tetragonal In and F₂ molecules.", "Our list of phases has no other structure of this formula, so none was compared.", "The gap of a halide in r²SCAN is typically 25 to 35% too narrow, by our tests."], "structure": {"cell": {"a": 10.377, "b": 5.406, "c": 5.565}, "sites": [["K", "2a", 0, 0.2343, 0], ["K", "4b", 0.2514, 0.2558, 0.4908], ["In", "2a", 0, 0.7373, 0.526], ["F", "2a", 0, 0.1435, 0.4748], ["F", "2a", 0, 0.7238, 0.1355], ["F", "4b", 0.2495, 0.2386, 0.9745]], "relaxed_in": "r²SCAN", "before_relaxation": {"source": "a calculated one from the Alexandria database", "space_group": "Pmn2_1", "cell": {"a": 10.758, "b": 5.543, "c": 5.551}, "sites": [["K", "2a", 0, 0.2424, 0], ["K", "4b", 0.25, 0.2493, 0.4948], ["In", "2a", 0, 0.7342, 0.5101], ["F", "2a", 0, 0.1446, 0.4931], ["F", "2a", 0, 0.7465, 0.1004], ["F", "4b", 0.2455, 0.2455, 0.9875]]}}, "values": {"formation_energy_eV_per_atom": -2.641, "energy_above_hull_meV_per_atom": 71, "cohesive_energy_eV_per_atom": 3.7, "band_gap_eV": 3.61, "gap_is_direct": false, "least_direct_gap_eV": 3.88, "density_g_per_cm3": 3.28, "volume_Å3_per_atom": 19.51, "magnetic_order": "none", "dimensions_of_bonding": 3, "is_polar": true, "nearest_neighbours_Å": {"In–F": 2.17, "K–F": 2.59}, "neighbours": {"K1": "6 F at 2.59 to 2.96 Å", "K2": "6 F at 2.67 to 2.87 Å [KF₆ octahedron, angles 73 to 108°]", "In": "4 F (1 at 2.17, 1 at 2.21 and 2 at 2.62 Å, the nearest two 85° apart) [InF₄, all to one side, with angles of 84, 85, 86 and 166°]", "F1": "1 In at 2.21 Å and 4 K (2 at 2.68, 1 at 2.69 and 1 at 2.96 Å)", "F2": "1 In at 2.17 Å and 4 K (2 at 2.70, 1 at 2.75 and 1 at 2.86 Å)", "F3": "5 K at 2.59 to 2.87 Å and 1 In at 2.62 Å"}, "shortest_distances_of_other_pairs_Å": {"K–In": 3.65, "K–K": 3.7}, "lowest_mixture_of_other_formulas": [{"formula": "KF", "space_group": "Fm-3m", "share_of_atoms": 0.5, "formation_energy_eV_per_atom": -2.929, "structure_is_from": "the Materials Project"}, {"formula": "K3InF6", "space_group": "P2_1/c", "share_of_atoms": 0.417, "formation_energy_eV_per_atom": -2.995, "structure_is_from": "OQMD"}, {"formula": "In", "share_of_atoms": 0.083}], "energy_above_that_mixture_meV_per_atom": 71}, "notes_on_the_results": {"notes": ["No moments survive from a start with parallel spins.", "The band gap is indirect, from the zone-boundary point k = (0.5, 0.5, 0.5) to the zone-boundary point k = (0, 0.5, 0). The least direct gap lies at a point near k = (0, 0.5, 0.47). Here k is in the reciprocal axes of the conventional cell."]}, "run_times": {"relaxation_and_ground_state": ["The learned potential PET-MAD, first guess at the structure, which DFT may not use (16 atoms): 9 s on 4 vCPUs (Intel Xeon).", "r²SCAN single point, 2 runs (16 atoms): 12 s (36 k-points, spin-polarised) and 15 s (144 k-points) on 4 vCPUs (AMD EPYC).", "r²SCAN relaxation (16 atoms, 36 k-points, 8 steps): 18 s on 4 vCPUs (AMD EPYC).", "r²SCAN single point with band energies (16 atoms, 36 k-points, bands at 73 k-points): 23 s on 16 vCPUs (Intel Xeon).", "r²SCAN single point with band energies (16 atoms, 36 k-points, bands at 23 k-points): 10 s on 4 vCPUs (AMD EPYC).", "Together these used 10 vCPU-minutes."]}}